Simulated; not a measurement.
{"formula": "KNaNbOF5", "space_group": "Pna2_1", "property": "piezoelectric response", "method": {"name": "r²SCAN, from the Berry phases and stresses of strained cells, the Born charges and the vibrations at Γ, at 0 K", "program": "dft", "known_error": "In our tests of r²SCAN on three crystals like wurtzite, d₃₃ was 2 to 20% from the measured one, and a soft crystal's coefficients, or those whose electrons' and atoms' parts largely cancel, can be much further off."}, "notes": ["The coefficients are the independent ones of one domain, in Voigt's notation, with x along a and y in the plane of a and b. e is for a held strain, and d for a free crystal. Both change sign in the inverted crystal.", "The remaining notes are on the crystal's structure and ground state.", "In a wide-gap oxide of Ti, V, Nb, Ta, Mo or W, the gap in r²SCAN is typically 0 to 15% below the measured edge of absorption, by our tests."], "values": {"largest_longitudinal_e_C_per_m2": 0.15, "largest_longitudinal_d_pC_per_N": 5.6, "largest_shear_d_pC_per_N": 9.0, "size_of_hydrostatic_d_pC_per_N": 3.5, "largest_longitudinal_g_mV_m_per_N": 108, "largest_thickness_coupling_k2_percent": 1.1, "largest_shear_thickness_coupling_k2_percent": 1.6, "largest_clamped_film_e31f_C_per_m2": 0.15, "largest_harvesting_figure_GPa": 0.45, "e_C_per_m2": {"e15": 0.09, "e24": 0.05, "e31": 0.16, "e32": 0.03, "e33": 0.08}, "d_pC_per_N": {"d15": 9.0, "d24": 3.0, "d31": 4.7, "d32": -2.5, "d33": 1.2}, "elastic_constants_GPa": {"C11": 45.1, "C12": 27.1, "C13": 10.5, "C22": 48.3, "C23": 19.9, "C33": 64.2, "C44": 18.0, "C55": 10.3, "C66": 21.5}}, "structure": {"cell": {"a": 11.837, "b": 5.884, "c": 8.143}, "sites": [["K", "4a", 0.0402, 0.0331, 0], ["Na", "4a", 0.1374, 0.5508, 0.246], ["Nb", "4a", 0.1519, 0.5412, 0.7394], ["O", "4a", 0.2209, 0.902, 0.199], ["F", "4a", 0.003, 0.2842, 0.2762], ["F", "4a", 0.0467, 0.285, 0.705], ["F", "4a", 0.126, 0.647, 0.5152], ["F", "4a", 0.1396, 0.4641, 0.9727], ["F", "4a", 0.2116, 0.837, 0.8019]], "relaxed_in": "r²SCAN", "starting_structure": "a measured one from the Crystallography Open Database"}, "ground_state": {"method": "r²SCAN", "program": "dft", "energy_above_hull_meV_per_atom": 4, "magnetic_order": "none"}, "notes_on_the_results": {"notes": ["The longitudinal e is largest in size along (x, y, z) = (0.75, 0.00, 0.66), at +0.15 C/m². Of that, 0.00 comes from the electrons with the atoms held, and +0.15 from the atoms' shifts.", "A plate's most nearly longitudinal thickness vibration has a coupling k² of up to 1.1%, with the plate's normal along (x, y, z) = (0.80, 0.00, 0.61). Along it, the static permittivity with the cell held is 5.7, and the stiffness against stretching is 41 GPa. A shear thickness vibration's k² is up to 1.6%, with the normal along a. Its motion is along (x, y, z) = (0.00, 0.00, 1.00), with an e of 0.09 C/m² in size and a stiffness at zero field of 10.3 GPa. The static permittivity along that normal is 5.9.", "In a film that its substrate holds in the plane, the transverse coefficient e₃₁,f, which is the charge on its faces for a stretch in the plane, is up to 0.15 C/m² in size, with the film's normal along c. With that normal, e₃₁,f is +0.15 C/m² for a stretch along (x, y, z) = (1.00, 0.00, 0.00), against +0.01 for one across that. Of the +0.15, +0.02 comes from the electrons with the atoms held, and +0.13 from the atoms' shifts, to which the vibration at 49 cm⁻¹ (40% Nb, 31% F, 13% K and 10% O, by kinetic energy) gives +0.08. The harvesting figure e₃₁,f²/ε is up to 0.45 GPa, with the normal along c, where the film's relative permittivity is 5.4.", "In size, the largest longitudinal d is 5.6 pC/N, along (x, y, z) = (0.80, 0.00, 0.61). The largest voltage coefficient g of a plate with electrodes on its faces, which is d over the free crystal's permittivity, both along its normal, is 108 mV m/N, along (x, y, z) = (0.79, 0.00, 0.62). The largest shear coefficient of any cut is 9.0 pC/N in size, with the field along a, and the shear in a plane that contains the field. The hydrostatic coefficient, which is the polarisation that an equal pressure on all sides gives, is 3.5 pC/N in size. The least principal strain coefficient for a field along the polar axis is too unsure to count as a result, since a small error in the forces would change it by more than a quarter. The smaller entries of d are as uncertain, though the largest is firm.", "Those oversensitive figures came out as follows: the least principal strain coefficient −2.5 pC/N."]}, "run_times": {"this_property": ["r²SCAN DFPT Γ-point phonons, permittivity and Born charges with their ground state (36 atoms, 16 k-points, further k-points of its own for the field's response): 7 s on one H100 GPU.", "r²SCAN single point with Berry-phase polarisation, 6 runs (36 atoms, 45 k-points): 1.8 to 6.0 min each on 4 vCPUs, summing to 24 min.", "r²SCAN single point with Berry-phase polarisation (36 atoms, 45 k-points): 1.7 min on 16 vCPUs (Intel Xeon).", "Together these used 2.0 vCPU-hours and 7 s of an H100."]}}